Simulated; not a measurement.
{"formula": "CaNi4Ir2", "space_group": "I4/mmm", "property": "Bader charges", "method": {"name": "r²SCAN, with Bader's analysis of the density", "program": "our DFT code", "known_error": "In our tests on over 100 crystals, our DFT code's and VASP's mean charges of an element differed by 0.01 e in the median, and by about 0.3 e at most, in perchlorates, where our DFT code's match a calculation with all the electrons."}, "notes": ["A Bader charge is not an oxidation state: in a salt it's usually smaller, and in an alloy it also counts how the atoms share the space.", "Our own script averages the atoms' charges, and gives any maximum of the density on a bond between two like atoms of a non-metal or metalloid to those atoms.", "Electrons between the atoms, as in an electride, count as an atom's unless the density has a maximum there.", "The values leave out spin–orbit coupling."], "caution": "The crystal's structure or ground state is in some doubt; see the notes after the results.", "values": {"mean_charges_e": {"Ca": 1.34, "Ni": -0.02, "Ir": -0.64}, "mean_basin_volumes_Å3": {"Ca": 11.5, "Ni": 12.2, "Ir": 18.0}}, "structure": {"cell": {"a": 6.167, "c": 5.057}, "sites": [["Ca", "2a", 0, 0, 0], ["Ni", "8h", 0.3069, 0.3069, 0], ["Ir", "4d", 0, 0.5, 0.25]], "relaxed_in": "r²SCAN", "starting_structure": "a calculated one from the Alexandria database"}, "ground_state": {"method": "r²SCAN", "program": "our DFT code", "energy_above_hull_meV_per_atom": 102, "magnetic_order": "antiferromagnetic", "kind_of_order_is_decided_in_this_method": false}, "notes_on_the_results": {"notes": ["The remaining notes are on the crystal's structure and ground state.", "The magnetic order is undecided, since the lowest states are too close to rank with confidence. Only some starts reach its moments, and DFT often gives such a metal moments that the real one lacks, so this one's may not be real.", "Spin–orbit coupling takes the ground state's largest spin moment from 0.33 to 0.23 μB."]}, "run_times": {"this_property": ["Our DFT code, r²SCAN single point with Bader charges (14 atoms, 500 k-points, spin-polarised): 51 s on 16 vCPUs (AMD EPYC)."]}}